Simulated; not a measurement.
{"formula": "C14H10Ag2N2O9", "space_group": "C2/c", "property": "effective masses", "method": {"name": "r²SCAN+rVV10 without spin–orbit coupling or phonons, as the bare bands' conductivity masses, averaged over each edge's carriers at 300 K", "program": "The DFT code and BoltzTraP2 26.3.1"}, "notes": ["A carrier's mass is the harmonic mean over directions.", "The distance to the next band is the least at one k-point, among the states within 0.1 eV of the edge.", "A density-of-states mass gives the effective density of states at 300 K, and can lie under the conductivity mass where a band isn't parabolic.", "Values are capped at 50 mₑ. A heavier mass is only rough, and the interpolation's noise can make it far too light.", "Coordinates of k are in the reciprocal axes of the conventional cell.", "The remaining notes are on the crystal's structure and ground state.", "r²SCAN+rVV10 puts Cu's and Ag's filled d levels too high, so such a compound's gap is typically 0.6 to 1.1 eV too narrow, and can close."], "caution": "Some of these results are doubtful; see the notes after them.", "values": {"electron_mass_mₑ": 3.1, "electron_masses_by_direction_mₑ": {"along b": 1.2, "at 2° from c": 6.7, "at 2° from the normal to the bc plane": "over 50"}, "electron_density_of_states_mass_mₑ": 4.9, "effective_density_of_conduction_states_at_300_K_per_cm3": 2.7e+20, "conduction_bottom_at": "zone-boundary point k = (1, 0, 0)", "distance_to_the_next_conduction_band_eV": 0.0, "hole_mass_mₑ": "over 50", "hole_masses_by_direction_mₑ": {"along b": "over 50", "at 4° from c": "over 50", "at 4° from the normal to the bc plane": "over 50"}, "hole_density_of_states_mass_mₑ": 25, "effective_density_of_valence_states_at_300_K_per_cm3": 3.2e+21, "valence_top_at": "zone-boundary point k = (0.5, 0.5, −0.5)", "distance_to_the_next_valence_band_eV": 0.0}, "structure": {"cell": {"a": 19.416, "b": 6.661, "c": 11.864, "beta": 104.99}, "sites": [["Ag", "4a", 0, 0, 0], ["Ag", "4e", 0, 0.1268, 0.25], ["C", "8f", 0.0724, 0.3867, 0.4892], ["C", "8f", 0.1098, 0.4248, 0.0398], ["C", "8f", 0.1131, 0.3694, 0.1546], ["C", "8f", 0.1425, 0.1864, 0.1978], ["C", "8f", 0.1394, 0.3007, 0.97], ["C", "8f", 0.1696, 0.0633, 0.125], ["C", "8f", 0.17, 0.1186, 0.0124], ["O", "4e", 0, 0.792, 0.25], ["O", "8f", 0.0494, 0.2759, 0.5594], ["O", "8f", 0.0649, 0.3518, 0.3833], ["O", "8f", 0.1969, 0.1809, 0.7673], ["O", "8f", 0.2236, 0.2375, 0.604], ["N", "8f", 0.199, 0.1318, 0.6686], ["H", "8f", -0.0152, 0.2891, 0.8071], ["H", "8f", 0.0926, 0.4676, 0.2107], ["H", "8f", 0.1463, 0.1424, 0.2869], ["H", "8f", 0.1381, 0.3468, 0.8823], ["H", "8f", 0.194, 0.0214, 0.9601]], "relaxed_in": "r²SCAN+rVV10", "starting_structure": "a measured one from the Crystallography Open Database"}, "ground_state": {"method": "r²SCAN+rVV10", "program": "dft", "energy_above_hull_meV_per_atom": 392, "magnetic_order": "none"}, "notes_on_the_results": {"notes": ["Electrons, whose edge lies at the zone-boundary point k = (1, 0, 0): 1.25 mₑ along b, 6.65 at 2° from c and 59 at 2° from the normal to the bc plane, with a harmonic mean of 3.11. Their density-of-states mass, with all bands and valleys, is 4.90 mₑ. At the edge's own wavevector, the next band lies 0.10 eV higher. Among the states within 0.1 eV of the edge, that vertical distance falls to zero.", "The valence band comes within 0.02 eV of its top at the zone-boundary point k = (1, 0, 0) too.", "Holes, whose edge lies at the zone-boundary point k = (0.5, 0.5, −0.5): 71 mₑ along b, 85 at 4° from c and 370 at 4° from the normal to the bc plane, with a harmonic mean of 110. Their band comes within 0.02 eV of that edge at the zone-boundary point k = (1, 0, 0), where the gap counts as direct. Their density-of-states mass, with all bands and valleys, is 25.5 mₑ. Two bands meet at the edge, to within 5 meV.", "HSE06 puts the conduction bottom at Γ, so the electrons' masses may differ from these.", "HSE06 puts the valence top at zone-boundary point k = (0.5, 0.5, 0), so the holes' masses may differ from these.", "The remaining notes are on the crystal's structure and ground state.", "Its volume ends 8% smaller and its cell's a ends 8% shorter than in the measured structure from which it began. The calculation leaves out thermal and zero-point expansion."], "on_the_method": {"known_error": "We have no test on bands as narrow as its electrons' and holes', whose masses depend strongly on the functional, and whose real carriers often hop as small polarons."}}, "run_times": {"this_property": ["r²SCAN+rVV10 single point with band energies, 6 runs (74 atoms, 16 k-points): from 14 s (bands at 2 k-points) to 2.5 min (bands at 320 k-points) on 16 vCPUs (AMD EPYC), summing to 5.7 min.", "BoltzTraP2, band interpolation and Boltzmann transport (74 atoms, 10 bands, 169 irreducible k-points): 5 s on 4 vCPUs (AMD EPYC).", "Together these used 92 vCPU-minutes."]}}